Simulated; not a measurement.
{"material": "amorphous Hf₇₃Ba₂₇ oxynitride with 49% N", "family": "amorphous high-κ oxides", "design": {"base": "Hf", "second": "Ba", "second_percent": 27, "third": null, "third_percent": 0, "fourth": null, "fourth_percent": 0, "nitrogen": 49}, "nominal_atomic_percent": {"Ba": 11.3, "Hf": 30.55, "N": 28.49, "O": 29.66}, "method": "One cell of this glass, which learned potentials quenched from the melt and DFT then relaxed. One cell's values scatter about the glass's. Springs kept the hot anions from pairing. So fast a quench leaves more disorder than a real glass has, and the composition may really crystallise or unmix. VASP then calculated the cells in r²SCAN+rVV10 at one k-point, without spin. A cell counts as relaxed if no force is over 0.15 eV/Å. A learned potential proposes how the ions follow a strain or a field, and directions in which it slides are pinned. That can leave one cell's modulus a fifth too high. The moduli are Voigt's averages, an upper bound. Neighbours are counted within 1.32 times the cation's usual distance to its three nearest anions, and their means are over the cations. The mean bond length averages each kind of bond's median. The formation energy is from the elements' crystals and molecules, whose runs had their own cutoff and k-meshes, with no correction. The electrons' responses are plain r²SCAN's. The spectrum is of independent electrons on a finer mesh, with the empty bands raised by HSE06's shift. Tauc's line is fitted where α is 30,000 to 200,000 per cm, and no gap is given where it ends well below the cells' lowest transitions. The index is at 633 nm, from ε∞ in a finite field, with that spectrum's dispersion.", "check_against_measurements": {"summary": "Against measurements on dense films and bulk glasses of oxides and oxynitrides, this method's mean error, and its root-mean-square error in a change, were: density 1% low and 5% (45 cases); Young's modulus 18% low and 21% (29 cases); index 1% high and 3% (34 cases); dielectric constant κ 3% low and 37% (76 cases); Tauc gap 13% low and 23% (31 cases, and 1 with no value). Over amorphous materials of all sorts, they were 1% high and 2% for 50 bond lengths, and 1% high and 13% for 53 coordination numbers. No formation energy or thermal conductivity was compared.", "properties": {"density": {"bar": "met", "least_change_taken_as_resolved": "12%"}, "Young's modulus": {"bar": "missed, with an error in a change of 21% (23% among films), against a bar of 11% and 64% for predicting no change", "least_change_taken_as_resolved": "26%"}, "refractive index": {"bar": "missed, with an error in a change of 4.1% among films, against a bar of 3.5% and 19% for predicting no change", "least_change_taken_as_resolved": "7%"}, "dielectric constant κ": {"bar": "missed, with an error in a change of 37% (45% among films), against a bar of 15% and 90% for predicting no change", "least_change_taken_as_resolved": "57%"}, "Tauc gap": {"bar": "missed, with an error in a change of 23%, against a bar of 9% and 39% for predicting no change", "least_change_taken_as_resolved": "26%"}, "mean bond length": {"bar": "missed, with an error in a change of 2.7% among films, against a bar of 2% and 22% for predicting no change", "least_change_taken_as_resolved": "4%"}, "mean coordination number": {"bar": "missed, with an error in a change of 13% (15% among films), against a bar of 10% and 69% for predicting no change", "least_change_taken_as_resolved": "17%"}}}, "atoms_in_the_cell": {"Ba": 11, "Hf": 30, "N": 28, "O": 29}, "density_g_per_cm3": 8.225, "youngs_modulus_gpa": 98.712, "mean_coordination": 5.683, "mean_bond_length_angstrom": 2.333, "formation_energy_ev_per_atom": -2.561, "static_dielectric_constant": 20.71, "refractive_index": 2.311, "tauc_gap_ev": 2.966, "bulk_modulus_gpa": 85.942, "shear_modulus_gpa": 37.718, "electronic_dielectric_constant": 4.99, "hse06_gap_between_levels_at_gamma_ev": 3.03, "failures": [], "structure_from_the_learned_potential": {"cubic_cell_side_angstrom": 11.622, "positions_angstrom": {"Ba": [[0.198, 2.016, 11.115], [8.659, 8.845, 4.063], [4.674, 2.69, 0.929], [9.198, 2.381, 2.457], [8.736, 0.168, 5.739], [10.569, 4.2, 7.557], [2.306, 8.328, 4.99], [10.582, 8.18, 7.707], [5.083, 7.66, 2.952], [1.196, 2.168, 4.01], [4.769, 0.099, 5.124]], "Hf": [[0.848, 0.015, 7.412], [5.609, 11.367, 8.634], [7.35, 1.504, 10.475], [7.957, 7.733, 10.718], [2.101, 7.245, 11.252], [3.883, 4.144, 9.389], [5.105, 9.134, 11.234], [9.121, 10.895, 9.089], [11.189, 6.53, 4.66], [4.036, 4.51, 3.708], [7.771, 4.4, 11.183], [8.492, 5.88, 2.229], [5.048, 6.09, 11.528], [7.614, 5.49, 5.275], [6.328, 8.281, 8.097], [6.378, 10.925, 1.933], [6.62, 2.393, 7.44], [0.577, 4.898, 2.205], [10.554, 5.657, 10.771], [9.222, 10.198, 0.595], [3.317, 2.73, 6.799], [6.954, 5.097, 8.519], [11.232, 7.899, 1.568], [4.542, 5.745, 6.536], [11.606, 10.487, 3.707], [3.098, 11.047, 1.908], [3.203, 9.306, 8.2], [3.314, 0.604, 10.262], [1.053, 10.125, 10.659], [1.905, 6.364, 8.221]], "N": [[1.715, 8.455, 9.526], [9.404, 4.74, 0.762], [10.493, 11.153, 7.635], [1.976, 10.853, 3.542], [10.57, 9.857, 2.094], [10.006, 6.937, 2.923], [3.073, 5.795, 10.149], [8.525, 5.913, 9.757], [7.132, 9.482, 0.454], [6.502, 6.572, 6.973], [8.142, 9.05, 8.916], [5.679, 4.547, 10.365], [5.233, 4.038, 7.645], [2.703, 4.579, 7.569], [7.661, 3.182, 9.349], [1.625, 11.578, 9.218], [5.475, 0.778, 10.665], [3.658, 2.858, 4.866], [9.712, 7.971, 0.11], [3.907, 7.68, 0.451], [4.67, 1.295, 7.709], [5.23, 9.819, 7.321], [4.13, 10.247, 9.832], [7.539, 0.518, 8.417], [3.548, 7.415, 7.406], [2.201, 0.09, 0.252], [5.867, 7.585, 10.006], [0.506, 6.155, 0.496]], "O": [[7.289, 6.886, 3.702], [2.036, 10.169, 6.775], [11.603, 6.244, 9.049], [6.885, 1.662, 5.656], [1.296, 8.926, 0.68], [6.416, 10.135, 3.694], [8.264, 11.543, 1.933], [7.924, 4.148, 6.865], [4.716, 0.588, 2.396], [3.523, 6.108, 4.725], [4.871, 5.151, 1.841], [2.38, 4.222, 2.557], [0.01, 3.041, 1.774], [2.984, 2.622, 10.34], [9.434, 6.484, 5.771], [7.069, 6.272, 0.597], [8.931, 0.305, 10.921], [7.313, 2.656, 0.554], [1.466, 1.795, 6.696], [10.706, 10.321, 10.57], [5.713, 4.911, 4.897], [11.222, 8.943, 4.937], [10.757, 0.53, 4.285], [11.506, 4.642, 4.17], [8.355, 4.476, 3.661], [10.854, 3.882, 9.981], [0.733, 6.682, 6.423], [4.609, 9.816, 1.54], [0.954, 6.984, 3.149]]}}, "structure_relaxed_by_dft": {"cubic_cell_side_angstrom": 11.595, "positions_angstrom": {"Ba": [[0.047, 1.927, 11.145], [8.6, 8.842, 4.054], [4.545, 2.598, 0.943], [9.155, 2.335, 2.511], [8.615, 0.084, 5.759], [10.614, 4.171, 7.529], [2.336, 8.33, 4.942], [10.463, 8.114, 7.679], [5.099, 7.645, 3.0], [1.217, 2.175, 3.988], [4.641, 0.108, 5.033]], "Hf": [[0.83, 0.018, 7.334], [5.654, 11.328, 8.519], [7.312, 1.496, 10.465], [7.952, 7.713, 10.684], [2.16, 7.237, 11.267], [3.895, 4.156, 9.381], [5.133, 9.061, 11.192], [9.088, 10.874, 9.089], [11.185, 6.552, 4.666], [4.044, 4.508, 3.704], [7.79, 4.359, 11.19], [8.501, 5.852, 2.241], [5.084, 6.013, 11.556], [7.615, 5.479, 5.28], [6.143, 8.256, 8.078], [6.254, 10.884, 1.925], [6.651, 2.44, 7.433], [0.558, 4.897, 2.208], [10.584, 5.64, 10.741], [9.171, 10.196, 0.619], [3.318, 2.741, 6.81], [6.959, 5.135, 8.537], [11.223, 7.929, 1.592], [4.523, 5.748, 6.522], [11.534, 10.501, 3.766], [2.865, 10.771, 1.743], [3.118, 9.387, 8.154], [3.343, 0.607, 10.135], [1.044, 10.108, 10.609], [1.919, 6.394, 8.229]], "N": [[1.736, 8.427, 9.535], [9.45, 4.69, 0.782], [10.466, 11.103, 7.634], [1.908, 10.873, 3.499], [10.567, 9.892, 2.102], [10.008, 6.954, 2.909], [3.044, 5.785, 10.151], [8.559, 5.892, 9.765], [7.093, 9.44, 0.437], [6.496, 6.577, 6.969], [8.0, 9.081, 8.887], [5.684, 4.489, 10.366], [5.241, 4.048, 7.643], [2.737, 4.635, 7.539], [7.664, 3.187, 9.339], [1.757, 11.33, 9.063], [5.443, 0.762, 10.607], [3.665, 2.862, 4.873], [9.707, 8.028, 0.114], [3.949, 7.585, 0.523], [4.648, 1.294, 7.685], [5.193, 9.853, 7.163], [4.253, 10.166, 9.728], [7.561, 0.564, 8.398], [3.603, 7.463, 7.449], [2.166, 0.151, 0.138], [5.876, 7.461, 10.006], [0.518, 6.22, 0.523]], "O": [[7.308, 6.862, 3.678], [1.995, 10.185, 6.611], [11.575, 6.254, 9.018], [6.912, 1.709, 5.637], [1.511, 9.092, 0.773], [6.289, 10.045, 3.674], [8.169, 11.466, 1.994], [7.942, 4.171, 6.875], [4.561, 0.473, 2.315], [3.5, 6.105, 4.726], [4.935, 5.044, 1.873], [2.381, 4.24, 2.548], [0.038, 3.012, 1.791], [2.975, 2.59, 10.232], [9.421, 6.492, 5.759], [7.105, 6.225, 0.62], [8.89, 0.31, 10.942], [7.278, 2.63, 0.574], [1.45, 1.837, 6.733], [10.68, 10.351, 10.559], [5.704, 4.951, 4.891], [11.169, 8.902, 4.933], [10.698, 0.569, 4.377], [11.496, 4.651, 4.172], [8.36, 4.45, 3.674], [10.925, 3.872, 9.95], [0.758, 6.73, 6.419], [4.561, 9.735, 1.473], [0.964, 7.006, 3.151]]}}, "run_times": ["melt and quench on the learned potential PET-MAD-S 1.6 (with VASP's single points, to correct its pressure), 6 runs (98 to 100 atoms): 4,563 to 8,971 s each on 4 vCPUs (AMD EPYC, Intel Xeon).", "r²SCAN+rVV10 relaxation in VASP, 6 runs (98 to 100 atoms): 1,111 to 3,309 s each on 16 vCPUs (AMD EPYC, Intel Xeon).", "r²SCAN response to a field in VASP, 4 runs (98 atoms): 2,046 to 3,546 s each on 16 vCPUs (AMD EPYC, Intel Xeon).", "r²SCAN+rVV10 force constants in VASP, 4 runs (98 atoms): 801 to 1,395 s each on 16 vCPUs (AMD EPYC, Intel Xeon).", "r²SCAN+rVV10 elastic constants in VASP, 6 runs (98 to 100 atoms): 1,265 to 2,024 s each on 16 vCPUs (AMD EPYC, Intel Xeon).", "HSE06 levels in VASP, 4 runs (98 atoms): 347 to 418 s each on 16 vCPUs (AMD EPYC, Intel Xeon).", "r²SCAN optical spectrum in VASP, 4 runs (98 atoms): 745 to 1,287 s each on 16 vCPUs (AMD EPYC, Intel Xeon)."]}